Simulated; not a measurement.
{"formula": "Na4CdU3N8", "space_group": "R-3m", "property": "relaxed structure and formation energy", "method": {"name": "r²SCAN", "program": "dft", "known_error": "On compounds of Pa to Cm in our tests, with or without rVV10, it missed over 50 measured formation enthalpies by 0.07 to 0.08 eV per atom and 147 volumes by 2.2% on average. Its competing phases and elements may have used any of our builds. Put on one zero, their energies agreed within 0.13 meV per atom in nine of ten, but about one magnetic run in fifty ended in another state."}, "notes": ["A learned potential took the relaxation's first steps, and DFT finished it. No distortion of lower symmetry was looked for, except any that an order of spins or orbitals brings, so the crystal may be unstable against one.", "The values with spin–orbit coupling rest on a further run, with no atom moved. All the others leave it out. With Pa to Cm we haven't tested the coupling's effect on the formation energy against measurement, and it can differ much between functionals and between programs.", "The hull is built from a list of measured and predicted phases of these elements, in the same method. Most of those were relaxed by a learned potential and then loosely by DFT, which in a few left the potential's cell as it was.", "In our tests the cohesive energies of Th to Cm missed by up to 1 eV per atom.", "A label such as Na1 counts that element's sites, in the structure's order.", "The formation energy is relative to bcc Na, hcp Cd, α-U and N₂ molecules.", "Our list of phases has no other structure of this formula, so none was compared.", "One of its competing phases is an azide, and r²SCAN makes azides too stable beside N₂. In our tests without dispersion, 11 metal azides all came out below their measured formation enthalpies (Gray and Waddington, 1956, Proc. R. Soc. Lond. A 235, 106), by 0.5 to 1.1 eV for each N₃ group. So an azide can seem stable though the real one would release energy by giving off N₂.", "In our tests against measurement, r²SCAN bound U₂N₃ too strongly, by 0.12 to 0.15 eV per atom, though it had UN's formation energy right.", "Uranium has no stable isotope, so this crystal is radioactive.", "With spin–orbit coupling a gap in r²SCAN is usually too narrow, so it needn't be nearer the real one than the gap without."], "caution": "Some of these results are doubtful; see the notes after them.", "structure": {"cell": {"a": 6.901, "c": 16.82}, "sites": [["Na", "3a", 0, 0, 0], ["Na", "9e", 0.5, 0, 0], ["Cd", "3b", 0, 0, 0.5], ["U", "9d", 0.5, 0, 0.5], ["N", "6c", 0, 0, 0.23], ["N", "18h", 0.1482, 0.8518, 0.1037]], "relaxed_in": "r²SCAN", "before_relaxation": {"source": "a calculated one from the Alexandria database", "space_group": "R-3m", "cell": {"a": 6.94, "c": 17.01}, "sites": [["Na", "3a", 0, 0, 0], ["Na", "9e", 0.5, 0, 0], ["Cd", "3b", 0, 0, 0.5], ["U", "9d", 0.5, 0, 0.5], ["N", "6c", 0, 0, 0.2291], ["N", "18h", 0.1473, 0.8527, 0.104]]}}, "values": {"formation_energy_eV_per_atom": -0.96, "energy_above_hull_meV_per_atom": 27, "cohesive_energy_eV_per_atom": 4.71, "band_gap_eV": 1.1, "density_g_per_cm3": 7.4, "volume_Å3_per_atom": 14.45, "magnetic_order": "none", "formation_energy_with_spin_orbit_eV_per_atom": -0.999, "band_gap_with_spin_orbit_eV": 0.89, "dimensions_of_bonding": 3, "is_polar": false, "nearest_neighbours_Å": {"U–N": 2.17, "Cd–N": 2.45, "Na–N": 2.49}, "neighbours": {"Na1": "6 N at 2.49 Å [NaN₆ octahedron, angles 76 to 104°]", "Na2": "6 N (2 at 2.64 and 4 at 2.74 Å) [NaN₆ octahedron, angles 80 to 100°]", "Cd": "6 N at 2.45 Å, 6 Na at 3.44 Å and 6 U at 3.45 Å [CdN₆ octahedron, angles 77 to 103°]", "U": "6 N (4 at 2.17 and 2 at 2.26 Å), 6 Na at 3.44 Å, 2 Cd at 3.45 Å and 4 U at 3.45 Å [UN₆ octahedron, angles 77 to 103°]", "N1": "3 U at 2.26 Å and 3 Na at 2.64 Å", "N2": "2 U at 2.17 Å (105° apart), 1 Cd at 2.45 Å and 3 Na (1 at 2.49 and 2 at 2.74 Å)"}, "shortest_distances_of_other_pairs_Å": {"Na–Na": 3.45}, "lowest_mixture_of_other_formulas": [{"formula": "NaUN2", "space_group": "R-3m", "share_of_atoms": 0.75, "formation_energy_eV_per_atom": -1.274, "structure_is_from": "Alexandria"}, {"formula": "NaN3", "space_group": "C2/m", "share_of_atoms": 0.167, "formation_energy_eV_per_atom": -0.13, "structure_is_from": "the Materials Project"}, {"formula": "NaCd2", "space_group": "P6_3/mmc", "share_of_atoms": 0.045, "formation_energy_eV_per_atom": -0.142, "structure_is_by_analogy": true}, {"formula": "Na2Cd11", "space_group": "Pm-3", "share_of_atoms": 0.039, "formation_energy_eV_per_atom": -0.098, "structure_is_from": "the Materials Project"}], "energy_above_that_mixture_meV_per_atom": 27}, "notes_on_the_results": {"notes": ["Through its 6 N, Na1 shares edges with 6 Na and 6 U, and corners with 6 Cd. Through its 6 N, Na2 shares edges with 6 Na, 2 Cd and 4 U, and corners with 6 U. Through its 6 N, Cd shares edges with 6 Na and 6 U, and corners with 6 Na. Through its 6 N, U shares edges with 6 Na, 2 Cd and 4 U, and corners with 6 Na.", "No moments survive from a start with parallel spins.", "Whether the band gap is direct is left open, since the calculated cell is nearly 4 copies of a smaller one, whose bands it folds together.", "At its size, the gap in r²SCAN is typically 20 to 40% too narrow, by our tests, and can be under half the real one."]}, "run_times": {"relaxation_and_ground_state": ["The learned potential PET-OMat, first guess at the structure, which DFT may not use (16 atoms): 13 s on 4 vCPUs (AMD EPYC).", "r²SCAN single point, 3 runs (16 atoms): from 8 s (3×3×3 k-mesh) to 21 s (6×6×6 k-mesh) on 4 vCPUs (Intel Xeon), summing to 44 s.", "r²SCAN relaxation (16 atoms, 50 k-points, 6 steps): 58 s on 4 vCPUs (Intel Xeon).", "r²SCAN single point with band energies, 2 runs (16 atoms, 50 k-points): 10 s (bands at 8 k-points) and 13 s (bands at 32 k-points) on 4 vCPUs (Intel Xeon).", "r²SCAN+SOC single point with band energies, 2 runs (16 atoms, 3×3×3 k-mesh): 8 s (bands at 10 k-points) and 9 s (with a search for the band edges over many further k-points) on 16 vCPUs (Intel Xeon).", "Together these used 14 vCPU-minutes."]}}